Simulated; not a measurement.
{"formula": "PaCo2Ir", "space_group": "P4/mmm", "property": "optical response and colour of a metal", "method": {"name": "r²SCAN", "program": "dft", "known_error": "In our tests on 21 metals, its reflectance near 633 nm missed the measured one by 4 percentage points in the median, but by 19 to 28 in copper, TiN and AuAl₂, and in an earlier test by 38 in VN."}, "notes": ["The spectrum is that of independent particles, without local fields or spin–orbit coupling. The free electrons' damping isn't calculated, but taken as 0.1 eV. The transitions between bands are smeared by 0.1 eV, and their lifetimes, which would smooth peaks and dips, are left out.", "A reflectance is a flat surface's at normal incidence, and the colour is that of its mirror reflection in daylight. They and ε are means over polarisations. The film is free-standing and has that mean ε, and the sunlight is AM1.5G. The sphere is far smaller than the wavelength, and a value for a range is a mean over photon energy.", "These are the figures of the magnetic order that is given, and can change much with that order. The plasma energy and colour can be far off if the moments are false. Correlation, which makes the electrons of a narrow f band heavier, is left out, so the real plasma energies are probably lower. r²SCAN misplaces the f levels of Pa, so the transitions from or to them are unreliable.", "The lowest plasmon is taken as the first energy at which ε₁ rises through zero with an ε₂ under 2, or under 5 if that zero is sharp. The strongest peak of energy loss can lie far higher. Over 8 eV ε₁ often grazes zero, so the plasmon can be many eV wide, and another zero could have counted. Its energy hasn't been tested against measurement.", "The remaining notes are on the crystal's structure and ground state.", "Few compounds of Pa have been made, so a missing competing phase is likelier than usual.", "r²SCAN puts the magnetic metals Cr, Fe and Co too low in energy beside many of their compounds, so one that has been made can seem unstable, most of all where that element is among its competing phases.", "A partly filled 5f shell has several states in r²SCAN, and a calculation can end in one that is up to 0.1 eV per atom above the lowest, with another gap and another ranking of the magnetic orders. In our tests, r²SCAN's volumes for metals with moments on uranium, plutonium or americium ran from 6% too small to 15% too large.", "The ground state's moments on protactinium are the spins alone, without the orbital moments that spin–orbit coupling brings. The real moments on protactinium, and their order, may be quite different, and in many such metals they vanish.", "DFT can miss strong correlation in the 5f bands of protactinium, so the real states at the Fermi level may be quite different.", "r²SCAN can give a metal moments that are too large, or that the real one lacks, and can choose the wrong order."], "values": {"unscreened_plasma_energy_of_free_electrons_eV": 5.07, "least_unscreened_plasma_energy_over_polarisations_eV": 5.0, "polarisation_of_plasmon_and_onset": "none, as they are those of the mean ε", "lowest_plasmon_eV": 16.19, "interband_onset_eV": null, "reflectance_percent": {"450 nm": 53, "550 nm": 54, "633 nm": 50, "650 nm": 50}, "permittivity_at_633_nm": {"ε1": 19, "ε2": 21}, "interband_ε2": {"0.5 eV": 10, "0.75 eV": 19, "1 eV": 19, "1.25 eV": 17, "1.5 eV": 20, "2 eV": 22, "3 eV": 27, "5 eV": 17}, "colour_CIELAB": {"L*": 78, "a*": -2, "b*": 0, "C*": 2}, "sunlight_absorbed_by_an_opaque_piece_percent": 46, "daylight_through_a_10_nm_film_percent": 15, "width_of_hyperbolic_range_eV": 0.0, "absorption_of_a_small_sphere_in_water_um2_per_um3": {"400 to 700 nm": 7.1, "700 to 1350 nm": 4.5}, "mean_interband_ε2_from_800_to_2500_nm": 17}, "structure": {"cell": {"a": 3.935, "c": 3.861}, "sites": [["Pa", "1a", 0, 0, 0], ["Co", "2e", 0, 0.5, 0.5], ["Ir", "1c", 0.5, 0.5, 0]], "relaxed_in": "r²SCAN", "starting_structure": "a calculated one from the Open Quantum Materials Database"}, "ground_state": {"method": "r²SCAN", "program": "dft", "energy_above_hull_meV_per_atom": 77, "magnetic_order": "ferromagnetic"}, "notes_on_the_results": {"notes": ["The free electrons' plasma energy is 5.07 eV (5.1 across c and 5.0 along c). The mean ε₁ first rises through zero at 0.93 eV, but with an ε₂ of 23 that is too damped to count as a plasmon. The lowest zero that is sharp, or has little loss, is the plasmon at 16.19 eV.", "Up to 8 eV, the mean ε₂ of the transitions between bands has local peaks of 20 at 0.9 eV and 28 at 2.4 eV. It is already over 1 at 0.3 eV, the lowest energy that is looked at, so no onset is given. A clear window, in which it stays under 1 just above the plasmon, is looked for only where the plasmon lies under 5 eV.", "Between 0.5 and 5 eV, a small sphere of it in water absorbs with its most prominent peak at 1.07 eV, where its cross-section for each volume is 5.3 μm² per μm³ and ε is 2.4 + 16i for the polarisation that absorbs most. By 5 eV that cross-section has risen further, to 30. The sphere's plasmon needs ε₁ near −3.5 and a small ε₂.", "From 3.62 eV to 4.00 eV, ε₁ is negative for one polarisation and positive for another, and that is the widest of several such stretches. But to count as hyperbolic it has to be larger in size than ε₂ in both, and no such range is 0.05 eV wide. Within that stretch it comes nearest at 3.80 eV, where ε is 3.3 + 28i across c and −2.6 + 24i along c."]}, "run_times": {"this_property": ["r²SCAN single point with independent-particle optics (4 atoms, 3,528 k-points, 46 empty bands, k·p interpolation between the k-points, spin-polarised): 27 min on 4 vCPUs (Intel Xeon)."]}}